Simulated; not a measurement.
{"formula": "V5ZnAl4", "space_group": "P4/mmm", "property": "orbital make-up of the electronic states", "method": {"name": "r²SCAN, with Löwdin's projections of the states", "program": "our DFT code", "known_error": "In our tests on 61 crystals, our DFT code and VASP agreed within 0.05 eV on a centre and 1 point on a share nine times in ten, but another choice of orbitals often changes a share by 10 to 60% of itself, and typically moves a centre by 0.1 eV, or by 0.3 for an early metal's d and 0.7 for a metal's p."}, "notes": ["Our DFT code projects the states on free atoms' orbitals, made orthogonal by Löwdin's method, and our own script averages over energy, so counts and shares are approximate.", "A shell's centre is the mean energy of the middle 80% of its filled states, over all its element's atoms, and its marks are the means around their 10% and 90% points. Its count includes its share of the bonds, so a formally empty shell has one too.", "In our tests against measurement (in arXiv:1505.05245 and arXiv:2007.11150), r²SCAN put the d states of Zn and Cd 1.6 to 3.2 eV too high.", "Energies are from the Fermi level, and states are counted down to −17 eV. A shell may have gaps between its marks, so its centre is a mean and needn't be a level. Weight in a distant band can pull a mark far out, and the centre too.", "Densities of states are of both spins, and are converged to about 5%, except beside narrow peaks and in dips. Those at the Fermi level are averaged over about 0.1 eV, so beside a steep edge they take in its tail.", "The rest of the states lies in shells that aren't named, such as most elements' outer s, or in no orbital, as between the atoms. Most metals' empty p shells aren't projected on, so their neighbours' counts and shares take in part of that weight.", "The remaining notes are on the crystal's structure and ground state.", "r²SCAN can give a metal moments that are too large, or that the real one lacks, and can choose the wrong order.", "r²SCAN's large moments on V made several metals' volumes over 5% too large in our tests."], "structure": {"cell": {"a": 2.665, "c": 20.217}, "sites": [["V", "1a", 0, 0, 0], ["V", "2g", 0, 0, 0.2031], ["V", "2g", 0, 0, 0.4002], ["Zn", "1d", 0.5, 0.5, 0.5], ["Al", "2h", 0.5, 0.5, 0.1012], ["Al", "2h", 0.5, 0.5, 0.3013]], "relaxed_in": "r²SCAN", "starting_structure": "a calculated one from the Alexandria database"}, "values": {"filled_shells": {"V 3d": {"electrons_per_atom": 4.0, "centre_eV": -1.79, "lower_mark_eV": -3.8, "upper_mark_eV": -0.6}, "Zn 3d": {"electrons_per_atom": 9.9, "centre_eV": -7.47, "lower_mark_eV": -7.9, "upper_mark_eV": -7.1}, "Al 3p": {"electrons_per_atom": 2.4, "centre_eV": -3.68, "lower_mark_eV": -7.4, "upper_mark_eV": -1.3}}, "states_at_the_fermi_level_per_eV_per_atom": 0.66, "mean_states_per_eV_per_atom_in_ranges_from_the_fermi_level": {"−1.5 to 0 eV": 0.69, "−0.3 to 0 eV": 0.5, "0 to 0.3 eV": 0.46, "0 to 1.5 eV": 0.85}, "shares_at_the_fermi_level_percent": {"V 3d": 71, "Al 3p": 15, "the rest": 14}, "states_at_the_fermi_level_per_eV_per_atom_of_its_element": {"V 3d": 0.94, "Zn 3d": 0.01, "Al 3p": 0.25}}, "ground_state": {"method": "r²SCAN", "program": "our DFT code", "energy_above_hull_meV_per_atom": 38, "magnetic_order": "antiferromagnetic"}, "notes_on_the_results": {"notes": ["Within 1.5 eV of the Fermi level the density of states, per eV and atom and averaged over about 0.1 eV, is highest (1.17) at the lower end of that range. Within 1.5 eV of the Fermi level it is lowest (0.37) at +0.20 eV."]}, "run_times": {"this_property": ["Our DFT code, r²SCAN single point with density of states (20 atoms, 10×10×10 k-mesh, 18×18×18 k-mesh for the density of states, spin-polarised): 4.1 min on 16 vCPUs (AMD EPYC)."]}}